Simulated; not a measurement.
{"property": "capture of carriers at a defect's level", "host": "α-Al₂O₃", "formula": "Al2O3", "space_group": "R-3c", "defect": "Ge on a site of Al next to Y on a site of Al", "symbol": "Ge_Al–Y_Al", "level": "(-2/-3)", "series": ["Capture at the levels of Ge_Al–Y_Al in α-Al₂O₃", "Capture at the (-2/-3) level of Ge_Al in α-Al₂O₃, alone and with a neighbouring defect", "Capture at the (-2/-3) level of Y_Al in α-Al₂O₃, alone and with a neighbouring defect"], "method": "Every value is calculated by DFT, and not measured, in our plane-wave PAW DFT code. Each is under its method's name: the screened hybrid HSE06; DD-r²SCAN, which is r²SCAN with a share of 1/ε∞ = 0.322 of unscreened exact exchange; the middle-range hybrid HISS; or plain r²SCAN, whose gap is too narrow. The cell has 190 sites, on r²SCAN's lattice, with one mean-value k-point and smooth cutoffs centred on 510 eV (HSE06 and HISS) and 540 eV (DD-r²SCAN and r²SCAN). Each charge's start came from a search of many sites, shapes and spins in r²SCAN and HSE06, on an earlier build. HSE06 relaxed those starts. To find two states that a downhill path joins, one charge's structure is then given the other charge and relaxed. Each method relaxed both states at those spins, and followed each along the line through the minima, with closed shells kept unpolarised. Lower electronic states were searched for at both minima's structures, and not at the other points. The points take a looser SCF tolerance than the default, which moved a test's energy by under 0.2 meV. Where the carrier leaves its orbital on the defect, the difference of the two curves is extended as a straight line. Levels have Kumagai and Oba's correction (Phys. Rev. B 89, 195205), and count from that method's own band edges. The ions beyond the cell are added, as a second vibration that a point charge displaces, to the relaxation energies, Huang–Rhys factors, light, barriers and cross-sections. Cross-sections follow Alkauskas, Yan and Van de Walle (Phys. Rev. B 90, 075202), on each method's anharmonic curves. All take HSE06's electron–phonon coupling with the bands within 26 meV of the edge, uncorrected for the cell's charge, and a point charge's Sommerfeld factor at HSE06's harmonic mean mass. That analysis is by our own code. There is no spin–orbit coupling, dispersion term, vibrational entropy or narrowing of the gap by vibrations.", "lab_check": {"result": "This kind missed most of the marks that were set before it was compared with measurements. Only its levels passed. The figures are HSE06's, mostly for Si, Ge and GaN, and no gate oxide or silicon nitride was checked.", "levels": "Passed in HSE06 and DD-r²SCAN, and missed in the other two. 55 of 57 were found, and missed by 0.13 eV on average (10% of the gap), and by up to 0.67. DD-r²SCAN's missed by 0.13, HISS's by 0.18 and r²SCAN's by 0.28. Differences within a host missed by 0.14 eV, which is 90% of their mean size, though those over 0.2 eV had the right sign in 93% of pairs. The only three in oxides (Ga₂O₃ and ZnO) were all about 0.4 eV too shallow (34 to 71% of their depth). HSE06's gaps of GaN and AlN are 8% too narrow, and the other hybrids' 5 to 16% too wide. Oxides' gaps may be further off.", "relaxation_energies": "Missed. 20 were too large by 0.17 eV on average (53% of the measured mean), as an offset and not a factor, and the other hybrids' were larger still. In GaN about 0.07 eV of that comes from how the measured ones are defined. Changes within a host were good to 28%, and those over 0.1 eV had the right sign in 96% of pairs. Ten phonon energies were 37% too low, largely as they leave out the ions beyond the cell.", "light": "Missed. All 16 energies were too low, by 0.45 eV on average (17%; DD-r²SCAN's missed by 12% and HISS's by 11%) and by up to 1.3 in ZnO, though changes over 0.2 eV within a host all had the right sign. Ten widths in GaN were within 11% on average, but their order was unreliable.", "cross_sections": "Missed badly. 30 of 44 got a value. The 16 that release under three times their relaxation energy were off by a median factor of 10, and by up to 10⁵. The other 14 were off by a median factor of about 6,000, and by up to 10¹⁰ or more, nearly all too low, as were all 7 at attractive centres.", "barriers": "Missed. The cross-sections' own had a value for only 11, which missed by 0.02 eV on average, or as much as their size. Of the 16 classical barriers on the curves, 8 were under 0.1 eV, and the rest were 0.12 to 2.3 eV. So a high barrier or a small cross-section here doesn't show that the real capture is slow."}, "known_error": "A random sample, of 69 levels of 25 defects, was repeated in HSE06 in a cell about twice as large, at one k-point. In gaps over 2 eV the levels moved by 0.3% of the gap on average, the relaxation energies by 1.5% of their mean and the barriers by 5% of theirs. In narrower gaps those were 1.3%, 7% and 27%, the last mostly in a few cases. Cross-sections typically moved under twofold, but at worst by over 10⁵ (in Ge). By the later, fuller set of those repeats, about one in nine distances between the minima, and one in seven Huang–Rhys factors, moved by 10% or more. Searching 26 crossings in all coordinates changed their barriers by about 20% of their mean, and lowered 5 by over 0.1 eV. In a small cell, VASP's HSE06 repeated 172 sums of the two relaxation energies to 0.3% of their mean in the wider gaps, and to 0.5% in the narrower. In one more it ended in another electronic state, and was 55% higher. A barrier that rests on an extended curve is rough. Searching 61 defects again, with three times the random moves, found a lower state at 7 of their 183 stable charges (4%).", "definitions": "Q is the mass-weighted distance along the straight line from the higher charge's minimum (x = 0) to the lower's (x = 1). A charge's relaxation energy is its energy at the other's structure above its own minimum. Its phonon energy is from the cell's curvature along Q about that minimum, and its Huang–Rhys factor counts the phonons in its relaxation. A barrier on the curves is the least classical energy at which the two states meet, with the carrier at its band's edge. Tunnelling or a crossing off the line can make a real activation energy far lower, and a repulsive centre's field adds to it. Marcus's is (released − λ)²/4λ, for the mean relaxation energy λ, where the two are within twofold. A capture is inverted if it releases more than the final charge's relaxation energy. Light's energies are vertical ones, between the level and that band's edge. They're given where they lie in the gap and both charges keep the carrier on the defect, and don't show that it glows. A width is at half height, for a Gaussian. It takes one vibration along the line for all those in the cell, and so is narrower than they would give wherever soft and stiff ones both take part. A cross-section is for direct capture by many phonons alone, into one final structure, and is the coefficient over √(3kT/m), with the density-of-states mass. It leaves out capture through excited or hydrogen-like states, other vibrations, Auger capture and light, so a real one can be far larger. The carrier is taken to be in its band, though many oxides trap holes by themselves. A host's atom between the sites, with an empty site beside it, has sometimes just swung aside by about 1 Å, with its bonds whole. A small v is a vacancy.", "notes_with_values_in_HSE06_unless_they_name_another_method": ["Some of these results are doubtful; see the notes after them."], "band_gap_eV": {"HSE06": 8.11, "DD-r²SCAN": 10.15, "HISS": 9.45, "r²SCAN": 7.15}, "level_above_valence_band_eV": {"HSE06": 7.33, "DD-r²SCAN": 8.44, "HISS": 7.99, "r²SCAN": 6.62}, "distance_between_the_minima_u½Å": {"HSE06": 4.51, "DD-r²SCAN": 4.65, "HISS": 4.65, "r²SCAN": 4.48}, "longest_move_of_an_atom_Å": {"HSE06": 0.78, "DD-r²SCAN": 0.81, "HISS": 0.81, "r²SCAN": 0.77}, "part_of_each_relaxation_energy_from_ions_beyond_the_cell_eV": 0.39, "states": [{"charge": -2, "net_spin_μB": 1, "structure_in_HSE06": "One Ge lies 0.53 Å from a 6-fold site of Al, with 3 O at 2.04 Å. One Y lies 0.36 Å from a 6-fold site of Al, with 6 O at 2.11 to 2.22 Å. Those two atoms are 2.82 Å apart.", "relaxation_energy_eV": {"HSE06": 2.14, "DD-r²SCAN": 2.25, "HISS": 2.26, "r²SCAN": 2.12}, "phonon_energy_meV": {"HSE06": 43, "DD-r²SCAN": 44, "HISS": 44, "r²SCAN": 43}, "Huang_Rhys_factor": {"HSE06": 45.0, "DD-r²SCAN": 46.0, "HISS": 46.0, "r²SCAN": 44.0}}, {"charge": -3, "net_spin_μB": 0, "structure_in_HSE06": "One Ge lies 0.59 Å from a 6-fold site of Al, with 3 O at 2.06 Å and 1 Al at 2.41 Å. One Y lies 0.44 Å from a 6-fold site of Al, with 6 O at 2.10 to 2.26 Å. Those two atoms are 2.80 Å apart. Of the host's other atoms, these have drawn apart: Al–O from 1.97 to 2.69 Å, Al–O from 1.97 to 2.69 Å and Al–O from 1.97 to 2.69 Å.", "relaxation_energy_eV": {"HSE06": 1.67, "DD-r²SCAN": 1.86, "HISS": 1.86, "r²SCAN": 1.58}, "phonon_energy_meV": {"HSE06": 44, "DD-r²SCAN": 46, "HISS": 46, "r²SCAN": 43}, "Huang_Rhys_factor": {"HSE06": 33.0, "DD-r²SCAN": 36.0, "HISS": 36.0, "r²SCAN": 31.0}}], "electron_capture": {"reaction": "Ge_Al–Y_Al(-2) + e⁻ → Ge_Al–Y_Al(-3)", "centre": "repulsive", "energy_released_eV": {"HSE06": 0.78, "DD-r²SCAN": 1.71, "HISS": 1.46, "r²SCAN": 0.53}, "barrier_on_the_curves_eV": {"DD-r²SCAN": 0.01, "HISS": 0.06}, "Marcus's_barrier_eV": {"HSE06": 0.17, "DD-r²SCAN": 0.02, "HISS": 0.04, "r²SCAN": 0.23}, "absorbed_light_that_frees_the_carrier_eV": {"HSE06": 2.93, "DD-r²SCAN": 3.96, "HISS": 3.72, "r²SCAN": 2.66}, "direct_multiphonon_cross_section_at_300_K_cm²": {"HSE06": 1.8e-21, "DD-r²SCAN": 1.1e-17, "HISS": 3.3e-18, "r²SCAN": 2.4e-23}, "its_range_among_the_hybrids_in_decades": 3.8, "in_HSE06": {"coupling_eV_per_u½Å": 0.043, "coupling_taken_at": "Ge_Al–Y_Al(-3)", "Sommerfeld_factor_at_300_K": 0.00023, "coefficient_at_300_K_cm³_per_s": 3.4e-14, "cross_section_cm²": {"150 K": 1.2e-24, "450 K": 5.6e-20}, "its_activation_energy_near_300_K_eV": 0.24}}, "hole_capture": {"reaction": "Ge_Al–Y_Al(-3) + h⁺ → Ge_Al–Y_Al(-2)", "centre": "attractive", "energy_released_eV": {"HSE06": 7.33, "DD-r²SCAN": 8.44, "HISS": 7.99, "r²SCAN": 6.62}, "barrier_on_the_curves_eV": {"HSE06": "over 2.5", "DD-r²SCAN": "over 2.5", "HISS": "over 2.5", "r²SCAN": "over 2.5"}, "Marcus's_barrier_eV": {"HSE06": "over 2.5", "DD-r²SCAN": "over 2.5", "HISS": "over 2.5", "r²SCAN": "over 2.5"}, "emitted_light_eV": {"HSE06": 5.19, "DD-r²SCAN": 6.19, "HISS": 5.73, "r²SCAN": 4.49}, "its_width_at_0_K_eV": {"HSE06": 0.59, "DD-r²SCAN": 0.59, "HISS": 0.6, "r²SCAN": 0.59}, "doubts_on_the_cross_section": "In HSE06 the capture releases over three times its relaxation energy, where one vibration gives far too little, and other routes usually take over. An attractive centre often captures much faster through its hydrogen-like states.", "direct_multiphonon_cross_section_at_300_K_cm²": {"HSE06": "under 1e-24", "DD-r²SCAN": "under 1e-24", "HISS": "under 1e-24", "r²SCAN": "under 1e-24"}, "in_HSE06": {"coupling_eV_per_u½Å": 0.0064, "coupling_taken_at": "Ge_Al–Y_Al(-2)", "Sommerfeld_factor_at_300_K": 46.0}}, "agreement_between_methods": {"the_level_lies": {"in the gap's upper half": "HSE06, DD-r²SCAN, HISS and r²SCAN"}, "the_lower_barrier_on_the_curves_is": {"the electron's": "HSE06, DD-r²SCAN, HISS and r²SCAN"}, "the_electron's_capture_is": {"not inverted": "HSE06, DD-r²SCAN, HISS and r²SCAN"}, "the_hole's_capture_is": {"inverted": "HSE06, DD-r²SCAN, HISS and r²SCAN"}, "range_of_λ_among_the_hybrids_as_percent_of_its_mean": 8}, "atoms_in_HSE06": {"orbital_that_takes_the_carrier": "By Löwdin's projections at x = 0.43 and one k-point, which can make like atoms differ, it has 54% on Ge1 (mostly p), 9% on Y1 (mostly d) and 8% on Al1 (mostly p), and 1% on the half of the atoms that is furthest from the defect.", "bonds_and_near_distances_that_change_most_Å_from_-2_to_-3": ["Al1–O11 2.000 → 2.692", "Al1–O13 2.000 → 2.692", "Al1–O12 2.000 → 2.692", "Al2–O11 1.962 → 1.879", "Al2–O12 1.962 → 1.879", "Al2–O13 1.962 → 1.879"], "columns": "atom | place at x = 0, in Å from the defect's middle | move to x = 1, in Å | moments at x = 0 and 1, in μB | Bader charges likewise", "nearest_atoms": ["Ge1 | 0.00 0.00 1.41 | 0.00 0.00 0.07 | 0.46 0.00 | 0.83 0.15", "Y1 | 0.00 0.00 -1.41 | 0.00 0.00 0.09 | 0.10 0.00 | 2.14 2.12", "O1 | 2.00 -0.14 1.75 | 0.03 0.01 -0.01 | 0.04 0.00 | -1.67 -1.67", "O2 | -1.12 -1.67 1.75 | -0.01 -0.03 -0.01 | 0.04 0.00 | -1.67 -1.67", "O3 | -0.88 1.80 1.75 | -0.02 0.03 -0.01 | 0.04 0.00 | -1.67 -1.67", "O4 | 0.94 -1.65 -0.48 | 0.03 -0.03 -0.03 | 0.03 0.00 | -1.63 -1.64", "O5 | -1.90 0.02 -0.48 | -0.04 -0.01 -0.03 | 0.03 0.00 | -1.63 -1.64", "O6 | 0.96 1.64 -0.48 | 0.01 0.04 -0.03 | 0.03 0.00 | -1.63 -1.64", "O7 | -0.79 -1.67 -2.65 | 0.01 0.01 0.02 | 0.00 0.00 | -1.68 -1.68", "O8 | -1.05 1.51 -2.65 | 0.00 -0.01 0.02 | 0.00 0.00 | -1.68 -1.68", "O9 | 1.84 0.15 -2.65 | -0.01 0.01 0.02 | 0.00 0.00 | -1.68 -1.68", "O10 | 0.94 1.40 3.89 | 0.04 0.10 0.02 | 0.03 0.00 | -1.74 -1.75", "Al1 | 0.00 0.00 4.67 | 0.00 0.00 -0.79 | 0.04 0.00 | 2.58 2.47", "Al2 | 0.00 0.00 7.37 | 0.00 0.00 -0.14 | 0.00 0.00 | 2.59 2.59", "O11 | -0.73 -1.26 6.05 | -0.03 -0.06 0.07 | 0.00 0.00 | -1.73 -1.71", "O12 | -0.72 1.26 6.05 | -0.03 0.05 0.07 | 0.00 0.00 | -1.73 -1.71", "O13 | 1.45 0.00 6.05 | 0.06 0.00 0.07 | 0.00 0.00 | -1.73 -1.71"]}, "curves_in_HSE06": {"columns": "x | Q in u½Å | the cell's energy in eV above its own minimum, of Ge_Al–Y_Al(-2) | of Ge_Al–Y_Al(-3). Brackets mark a point that the curve leaves out, as one charge's electrons are changing their state there or before it, and a dash one that wasn't obtained.", "points": ["-0.60 | -2.70 | 2.632 | (4.596)", "-0.46 | -2.09 | 1.433 | (3.313)", "-0.33 | -1.47 | 0.635 | 2.392", "-0.20 | -0.91 | 0.214 | 1.821", "0.00 | 0.00 | 0.000 | 1.275", "0.14 | 0.64 | 0.077 | 1.041", "0.29 | 1.29 | 0.263 | 0.853", "0.43 | 1.93 | 0.505 | 0.666", "0.57 | 2.57 | 0.773 | 0.462", "0.71 | 3.22 | 1.058 | 0.252", "0.86 | 3.86 | 1.372 | 0.077", "1.00 | 4.51 | 1.749 | 0.000", "1.20 | 5.42 | 2.515 | 0.236", "1.31 | 5.92 | 3.141 | 0.636", "1.44 | 6.49 | 4.160 | 1.441", "1.56 | 7.04 | 5.531 | 2.648"]}, "host_crystal": {"primitive_cell_Å": ["-4.7596 0.0000 0.0000", "2.3798 -4.1219 0.0000", "-2.3798 1.3740 4.3321"], "supercell_matrix": [[-2, -3, -1], [0, 2, -1], [3, 0, -1]], "nearest_image_Å": 12.7, "means_over_directions_in_r²SCAN": {"optical_permittivity": 3.1, "static_permittivity": 10.1, "mean_longitudinal_optical_phonon_meV": 108}, "masses_of_one_band_and_valley_in_HSE06": {"electron": {"density_of_states": 0.38, "harmonic_mean": 0.38}, "hole": {"density_of_states": 2.1, "harmonic_mean": 0.9}}}, "notes_on_the_results": {"notes_with_values_in_HSE06_unless_they_name_another_method": ["Ge_Al–Y_Al(-2) is never the lowest charge (a negative U), by at least 0.01 eV: -1 and -3 are equal at 7.34 eV from the valence band's edge.", "In HSE06, DD-r²SCAN, HISS and r²SCAN an atom moves by over 0.6 Å, so one straight vibration describes the change only roughly."]}, "run_times": ["HSE06 relaxation and search for lower electronic states in our DFT code, 3 runs (190 atoms): 18 to 26 s each on one H100.", "HSE06 in our DFT code: both charges' relaxations, the points of both curves, and the searches for lower electronic states (190 atoms): 178 s on one H100.", "HSE06 relaxation of the perfect supercell, and band edges in the primitive cell, in our DFT code (190 atoms): 22 s on one H200.", "HSE06 electron–phonon couplings with the band edges in our DFT code (190 atoms): 110 s on one H100.", "DD-r²SCAN in our DFT code: both charges' relaxations, the points of both curves, and the searches for lower electronic states (190 atoms): 233 s on one H100.", "DD-r²SCAN relaxation of the perfect supercell, and band edges in the primitive cell, in our DFT code (190 atoms): 14 s on one H200.", "HISS in our DFT code: both charges' relaxations, the points of both curves, and the searches for lower electronic states (190 atoms): 252 s on one H100.", "HISS relaxation of the perfect supercell, and band edges in the primitive cell, in our DFT code (190 atoms): 28 s on one H200.", "r²SCAN in our DFT code: both charges' relaxations, the points of both curves, and the searches for lower electronic states (190 atoms): 1,345 s on 32 vCPUs (Intel Xeon 6975P-C).", "r²SCAN relaxation of the perfect supercell, and band edges in the primitive cell, in our DFT code (190 atoms): 12 s on 32 vCPUs (AMD EPYC)."]}